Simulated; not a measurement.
{"formula": "Dy2CoSi2", "space_group": "C2/m", "property": "magnetic ground state among collinear orders", "method": {"name": "r²SCAN", "program": "our DFT code", "known_error": "On metals of V to Ni other than oxides and halides in our tests, it told rightly whether a magnet has a net moment or is an antiferromagnet in 82 of 96, made strong magnets' net moments 14% too large on average, and gave moments to 13 of 22 that have no magnetic order. Its competing phases and elements may have used one too. Put on one zero, their energies agreed within 0.13 meV per atom in nine of ten, but about one magnetic run in fifty ended in another state."}, "notes": ["The moments are spins alone, and a site's is that within a sphere whose radius is about 0.4 of its atom's shortest bond.", "A label such as Dy1 counts that element's sites, in the structure's order.", "Dy is calculated as trivalent, with its 4f electrons held in the core, so their moment and levels are left out. Its PAW file is pslibrary's, regenerated with an added f projector that was set by agreement with VASP.", "r²SCAN puts the magnetic metals Cr, Fe and Co too low in energy beside many of their compounds, so one that has been made can seem unstable, most of all where that element is among its competing phases.", "r²SCAN can give a metal moments that are too large, or that the real one lacks, and can choose the wrong order."], "caution": "Some of these results are doubtful; see the notes after them.", "structure": {"cell": {"a": 10.376, "b": 4.144, "c": 9.977, "beta": 119.26}, "sites": [["Dy", "4i", 0.0018, 0, 0.3285], ["Dy", "4i", 0.188, 0, 0.1023], ["Co", "4i", 0.2724, 0, 0.6262], ["Si", "4i", 0.3464, 0, 0.4347], ["Si", "4i", 0.4989, 0, 0.1262]], "relaxed_in": "r²SCAN", "starting_structure": "a measured one from the Crystallography Open Database"}, "values": {"magnetic_order_without_4f_moments": "antiferromagnetic", "kind_of_order_is_decided_in_this_method": true, "net_moment_without_4f_moments_μB_per_formula_unit": 0.0, "site_moments_without_4f_moments_μB": {"Dy1": [0.03, -0.03], "Dy2": [0.11, -0.11], "Co": [1.07, -1.07, 0.97, -0.97]}, "list_of_orders": [{"order": "the ground state's order (spins opposed in none of the Co–Co pairs at 3.11 Å, half at 4.92 Å, half at 6.60 Å and none at 6.63 Å)", "energy_meV_per_magnetic_atom": -3.2}, {"order": "parallel spins", "energy_meV_per_magnetic_atom": 0}, {"order": "spins opposed in none of the Co–Co pairs at 3.11 Å, all at 4.92 Å, all at 6.60 Å and none at 6.63 Å", "energy_meV_per_magnetic_atom": 10.1}, {"order": "spins opposed in none of the Co–Co pairs at 3.11 Å, all at 4.92 Å, none at 6.60 Å and none at 6.63 Å", "energy_meV_per_magnetic_atom": 12.7}, {"order": "spins opposed in all of the Co–Co pairs at 3.11 Å, all at 4.92 Å, none at 6.60 Å and all at 6.63 Å", "energy_meV_per_magnetic_atom": 56}]}, "ground_state": {"method": "r²SCAN", "program": "our DFT code", "energy_above_hull_meV_per_atom": 24}, "notes_on_the_results": {"notes": ["By their coarse meshes of k-points, the list's energies can be several meV off.", "Spins are parallel out to 4.14 Å, and opposed in half of the Co–Co pairs at 4.94 Å and in half at 5.59 Å. The spins form (100) layers 4.5 Å apart, two up and two down.", "This is the lowest state found from 14 collinear starts. The list's distances and energies, per Co, are from rougher runs with fewer k-points, on the structure relaxed from parallel spins. With the two compared states relaxed and with the full k-points, this state lies 4.2 meV per Co below parallel spins. The list leaves out further states, from +13.4 up.", "In its magnetic order, a distortion shifts atoms by up to 0.01 Å, which is averaged out in the structure that is given."]}}